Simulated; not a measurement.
{"formula": "Zr3NiO", "space_group": "Cmcm", "property": "optical response and colour of a metal", "method": {"name": "r²SCAN", "program": "dft", "known_error": "In our tests on 21 metals, its reflectance near 633 nm missed the measured one by 4 percentage points in the median, but by 19 to 28 in copper, TiN and AuAl₂, and in an earlier test by 38 in VN."}, "notes": ["The spectrum is that of independent particles, without local fields or spin–orbit coupling. The free electrons' damping isn't calculated, but taken as 0.1 eV. The transitions between bands are smeared by 0.1 eV, and their lifetimes, which would smooth peaks and dips, are left out.", "A reflectance is a flat surface's at normal incidence, and the colour is that of its mirror reflection in daylight. They and ε are means over polarisations. The film is free-standing and has that mean ε, and the sunlight is AM1.5G. The sphere is far smaller than the wavelength, and a value for a range is a mean over photon energy.", "The lowest plasmon is taken as the first energy at which ε₁ rises through zero with an ε₂ under 2, or under 5 if that zero is sharp. The strongest peak of energy loss can lie far higher. Over 8 eV ε₁ often grazes zero, so the plasmon can be many eV wide, and another zero could have counted. Its energy hasn't been tested against measurement."], "values": {"unscreened_plasma_energy_of_free_electrons_eV": 3.29, "least_unscreened_plasma_energy_over_polarisations_eV": 2.92, "polarisation_of_plasmon_and_onset": "along a", "lowest_plasmon_eV": 15.37, "interband_onset_eV": null, "reflectance_percent": {"450 nm": 47, "550 nm": 52, "633 nm": 57, "650 nm": 57}, "permittivity_at_633_nm": {"ε1": -1.8, "ε2": 23}, "interband_ε2": {"0.5 eV": 52, "0.75 eV": 36, "1 eV": 30, "1.25 eV": 26, "1.5 eV": 27, "2 eV": 22, "3 eV": 14, "5 eV": 8.8}, "plasmonic_quality_−ε1/ε2_at_633_nm": 0.08, "colour_CIELAB": {"L*": 78, "a*": 2, "b*": 5, "C*": 6}, "sunlight_absorbed_by_an_opaque_piece_percent": 44, "daylight_through_a_10_nm_film_percent": 25, "width_of_hyperbolic_range_eV": 0.0, "absorption_of_a_small_sphere_in_water_um2_per_um3": {"400 to 700 nm": 15, "700 to 1350 nm": 5.0}, "mean_interband_ε2_from_800_to_2500_nm": 32}, "structure": {"cell": {"a": 3.334, "b": 10.944, "c": 8.79}, "sites": [["Zr", "4c", 0, 0.0658, 0.25], ["Zr", "8f", 0, 0.3649, 0.0595], ["Ni", "4c", 0, 0.7558, 0.25], ["O", "4a", 0, 0, 0]], "relaxed_in": "r²SCAN", "starting_structure": "a calculated one from the Materials Project"}, "ground_state": {"method": "r²SCAN", "program": "dft", "energy_above_hull_meV_per_atom": 0, "magnetic_order": "none"}, "notes_on_the_results": {"notes": ["The free electrons' plasma energy is 3.29 eV (3.9 along a, 2.9 along b and 2.9 along c). The plasmon is given for light polarised along a, where the crystal conducts best. That polarisation's ε₁ first rises through zero at 1.19 eV, but with an ε₂ of 25 that is too damped to count as a plasmon. The lowest zero that is sharp, or has little loss, is the plasmon at 15.37 eV.", "For light polarised along a, the ε₂ of the transitions between bands is already over 1 at 0.3 eV, the lowest energy that is looked at, so no onset is given. A clear window, in which it stays under 1 just above the plasmon, is looked for only where the plasmon lies under 5 eV.", "At 633 nm, depending on the polarisation, it reflects 61% along a, 57% along b and 53% along c, a contrast of 7 points by the unrounded values.", "The absorption of a small sphere of it in water has no strong, clear peak between 0.5 and 5 eV, but rises to 57 μm² per μm³ by 5 eV. The sphere's plasmon needs ε₁ near −3.5 and a small ε₂.", "From 2.12 eV to 3.37 eV, ε₁ is negative for one polarisation and positive for another, and that is the widest of several such stretches. But to count as hyperbolic it has to be larger in size than ε₂ in both, and no such range is 0.05 eV wide. Within that stretch it comes nearest at 2.40 eV, where ε is −5.2 + 16i along a, −1.6 + 15i along b and 4.3 + 13i along c."]}, "run_times": {"this_property": ["r²SCAN single point with independent-particle optics (10 atoms, 432 k-points, 89 empty bands): 35 min on 4 vCPUs (AMD EPYC)."]}}